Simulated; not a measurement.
{"formula": "Ta2Co3Ru", "space_group": "P6_3/mmc", "property": "magnetocrystalline anisotropy and orbital moments", "method": {"name": "r²SCAN with spin–orbit coupling, in the projected form, by second variation, summed by tetrahedra, without the spins' canting", "program": "dft", "known_error": "On 20 ferromagnetic metals in our tests, given their measured structures and orders, it had the measured easy direction for 16 and the anisotropy constant within a factor of two for 10, but another order can reverse its sign. r²SCAN has no unique form for spins that can tilt. On 60 random magnets with small cells, in the DFT code but with smearing, older PAW data and coarser k-meshes, the spin–orbit part in its multicollinear form, which we trust less, differed from the projected form's by a median of 21%, and had the other sign for 6."}, "notes": ["In the calculated order, spins are parallel out to 2.32 Å, and opposed in 2/3 of the Co–Co pairs at 2.46 Å. The real crystal's pattern can be another.", "With so heavy an element, second variation can be a third off a self-consistent result.", "The anisotropy is for 0 K, and includes the dipolar energy. We haven't tested the orbital moments against measurements.", "The remaining notes are on the crystal's structure and ground state.", "r²SCAN puts the magnetic metals Cr, Fe and Co too low in energy beside many of their compounds, so one that has been made can seem unstable, most of all where that element is among its competing phases.", "r²SCAN can give a metal moments that are too large, or that the real one lacks, and can choose the wrong order."], "caution": "The crystal's structure or ground state is in some doubt; see the notes after the results.", "structure": {"cell": {"a": 4.776, "c": 8.097}, "sites": [["Ta", "4f", "1/3", "2/3", 0.0729], ["Co", "6h", 0.8283, 0.6566, 0.25], ["Ru", "2a", 0, 0, 0]], "relaxed_in": "r²SCAN", "starting_structure": "a calculated one, made by putting other elements into a structure from the Materials Project or the Crystallography Open Database and relaxing it with the learned potential PET-OMat"}, "values": {"anisotropy_constant_MJ_per_m3": 1.02, "anisotropy_energy_meV_per_magnetic_atom": 0.17, "easy_axis": "[120]", "hard_axis": "c", "direction_is_clear_of_the_k_point_error": true, "orbital_moments_μB": {"spins along [120]": {"Ta": -0.005, "Co": 0.11}, "spins along a": {"Ta": -0.006, "Co": 0.118}}}, "ground_state": {"method": "r²SCAN", "program": "dft", "energy_above_hull_meV_per_atom": 74, "magnetic_order": "antiferromagnetic"}, "notes_on_the_results": {"notes": ["Spin–orbit coupling is added to the collinear state by second variation. In r²SCAN the spin moments within atomic spheres are Ta ±0.09; Co ±1.52 and ±1.36 μB.", "The easiest direction is [120]. Spins along a cost 0.171 meV per magnetic atom more, and along c, the hardest, 0.849. The barrier between the first two is K = 1.02 MJ/m³, to within about 0.22 from the k-points and how they are summed. The order has less symmetry than the crystal, and this is for the domain whose spins are reversed by the shortest step along [110] and kept by that along a.", "In meV per magnetic atom, the energy along a less that along [120] is made of +0.121 from spin–orbit coupling in second variation with smearing, +0.073 from removing the smearing and −0.023 from the dipolar fields between the atoms (without a sample's shape). Half the change in each element's spin–orbit energy is Ta +0.233, Co +0.113, Ru −0.230. That splits what two elements cause together equally between them, and would add up to the first part if second order were exact. The shares leave out what removing the smearing adds, so they are at best a rough guide to which element causes the anisotropy.", "Orbital moments are means over a site's atoms, projected on orthogonalised (Löwdin) atomic orbitals, in second variation, and positive where parallel to the atom's spin.", "The dipolar part is summed over the spin density of the run without spin–orbit coupling. It leaves out each atom's field on itself, taking an atom to be all the points that lie nearest to it.", "In its projected form, r²SCAN sees the spin density only along the direction that is being tested, so a tilt of the spins away from that direction has no exchange field. Symmetry lets the spins cant when they lie along some of these directions. The projected form leaves out the energy of that canting, which can exceed the whole anisotropy, and reverse its sign.", "The finest k-mesh has 3,456 points. The directions' energies are summed on it by tetrahedra, which have no smearing but converge more slowly with the k-mesh. The density, the spin and orbital moments and the elements' shares have a Gaussian smearing of 0.1 eV. The PAW data and the cutoff, of 561 eV, are the defaults of the DFT code.", "The remaining notes are on the crystal's structure and ground state.", "In its magnetic order, a distortion strains the crystal by up to 0.3%, which is averaged out in the structure that is given."]}, "run_times": {"this_property": ["r²SCAN single point (24 atoms, 128 k-points, spin-polarised): 41 s on 16 vCPUs (Intel Xeon).", "NumPy and SciPy, dipolar sum over the spin density: 7 s on 16 vCPUs (Intel Xeon).", "r²SCAN single point with force-theorem magnetic anisotropy, continued from the converged state, 2 runs (24 atoms, 128 k-points, spin-polarised): 6.3 min (1,024-point k-mesh for the non-self-consistent bands) and 15 min (3,456-point k-mesh for the non-self-consistent bands) on 16 vCPUs (Intel Xeon).", "Together these used 6.0 vCPU-hours."]}}